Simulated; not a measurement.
{"formula": "FeRh4ZnIn2", "space_group": "P4/mmm", "property": "magnetic moments under pressure", "method": {"name": "r²SCAN, from cells of slightly less and more volume with the shape and atoms relaxed, at 0 K", "program": "dft", "known_error": "In our tests of r²SCAN on three strongly magnetic metals, the net moment's fall with pressure was within 12% of the measured one in two of them, but three times too small in YFe₂, and in 29 crystals whose d ln m/d ln V was 1 or more, another meta-GGA found no magnetic order in half, and typically differed by a factor of two in the rest."}, "notes": ["The remaining notes are on the crystal's structure and ground state.", "r²SCAN puts the magnetic metals Cr, Fe and Co too low in energy beside many of their compounds, so one that has been made can seem unstable, most of all where that element is among its competing phases.", "r²SCAN can give a metal moments that are too large, or that the real one lacks, and can choose the wrong order."], "values": {"log_moment_slope_with_log_volume": 0.31, "hydrostatic_bulk_modulus_GPa": 187}, "structure": {"cell": {"a": 4.383, "c": 6.205}, "sites": [["Fe", "1a", 0, 0, 0], ["Rh", "4i", 0, 0.5, 0.248], ["Zn", "1d", 0.5, 0.5, 0.5], ["In", "1b", 0, 0, 0.5], ["In", "1c", 0.5, 0.5, 0]], "relaxed_in": "r²SCAN", "starting_structure": "a calculated one from the Open Quantum Materials Database"}, "ground_state": {"method": "r²SCAN", "program": "dft", "energy_above_hull_meV_per_atom": 16, "magnetic_order": "ferromagnetic"}, "notes_on_the_results": {"notes": ["With 2% less and more volume (steps of 0.02 in ln V), and the shape and atoms relaxed, in the same magnetic order, the pressure changes by +3.93 and −3.56 GPa, which is a bulk modulus of 187 GPa. Each 1% of volume changes a by 0.33% and c by 0.34%.", "The integral of the spin density's size, which is 0.65 μB per atom, changes by −0.62% when squeezed and by +0.62% when stretched, so d ln m/d ln V is 0.31. The net moment changes by −0.013 and +0.013 μB per formula unit."]}, "run_times": {"this_property": ["r²SCAN relaxation in a fixed cell, 5 runs (8 atoms, 720 k-points, spin-polarised): from 8 s to 17 s (both of those: 2 steps) on 16 vCPUs, summing to 65 s."]}}